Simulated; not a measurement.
{"formula": "Ca3Zn2Bi4", "space_group": "C2/m", "property": "optical response and colour of a metal", "method": {"name": "r²SCAN+rVV10", "program": "dft", "known_error": "In our tests on 21 metals, its reflectance near 633 nm missed the measured one by 4 percentage points in the median, but by 19 to 28 in copper, TiN and AuAl₂, and in an earlier test by 38 in VN."}, "notes": ["The spectrum is that of independent particles, without local fields or spin–orbit coupling. The free electrons' damping isn't calculated, but taken as 0.1 eV. The transitions between bands are smeared by 0.1 eV, and their lifetimes, which would smooth peaks and dips, are left out.", "A reflectance is a flat surface's at normal incidence, and the colour is that of its mirror reflection in daylight. They and ε are means over polarisations. The film is free-standing and has that mean ε, and the sunlight is AM1.5G. The sphere is far smaller than the wavelength, and a value for a range is a mean over photon energy.", "The lowest plasmon is taken as the first energy at which ε₁ rises through zero with an ε₂ under 2, or under 5 if that zero is sharp. The strongest peak of energy loss can lie far higher. Over 8 eV ε₁ often grazes zero, so the plasmon can be many eV wide, and another zero could have counted. Its energy hasn't been tested against measurement."], "values": {"unscreened_plasma_energy_of_free_electrons_eV": 2.58, "least_unscreened_plasma_energy_over_polarisations_eV": 1.67, "polarisation_of_plasmon_and_onset": "in the direction in which the crystal conducts best", "lowest_plasmon_eV": 11.82, "interband_onset_eV": null, "reflectance_percent": {"450 nm": 50, "550 nm": 48, "633 nm": 45, "650 nm": 43}, "permittivity_at_633_nm": {"ε1": 20, "ε2": 13}, "interband_ε2": {"0.5 eV": 9.0, "0.75 eV": 6.2, "1 eV": 6.1, "1.25 eV": 6.0, "1.5 eV": 7.4, "2 eV": 15, "3 eV": 23, "5 eV": 5.9}, "colour_CIELAB": {"L*": 75, "a*": -1, "b*": -3, "C*": 3}, "sunlight_absorbed_by_an_opaque_piece_percent": 57, "daylight_through_a_10_nm_film_percent": 22, "width_of_hyperbolic_range_eV": 0.11, "absorption_of_a_small_sphere_in_water_um2_per_um3": {"400 to 700 nm": 7.9, "700 to 1350 nm": 3.5}, "mean_interband_ε2_from_800_to_2500_nm": 6.6}, "structure": {"cell": {"a": 16.52, "b": 4.589, "c": 7.226, "beta": 113.34}, "sites": [["Ca", "2a", 0, 0, 0], ["Ca", "4i", 0.1348, 0, 0.6185], ["Zn", "4i", 0.3327, 0, 0.0216], ["Bi", "4i", 0.2114, 0, 0.2251], ["Bi", "4i", 0.4904, 0, 0.7001]], "relaxed_in": "r²SCAN+rVV10", "starting_structure": "a calculated one from the Alexandria database"}, "ground_state": {"method": "r²SCAN+rVV10", "program": "dft", "energy_above_hull_meV_per_atom": 33, "magnetic_order": "none"}, "notes_on_the_results": {"notes": ["The free electrons' plasma energy is 2.58 eV (3.4 along c, 2.4 along b and 1.7 perpendicular to the bc plane). The plasmon is given for light polarised in the direction in which the crystal conducts best. That polarisation's ε₁ first rises through zero at 0.89 eV, but with an ε₂ of 9.8 that is too damped to count as a plasmon. The lowest zero that is sharp, or has little loss, is the plasmon at 11.82 eV.", "Up to 8 eV, the mean ε₂ of the transitions between bands has a local peak of 24 at 2.9 eV. For light polarised in the direction in which the crystal conducts best, the ε₂ of the transitions between bands is already over 1 at 0.3 eV, the lowest energy that is looked at, so no onset is given. A clear window, in which it stays under 1 just above the plasmon, is looked for only where the plasmon lies under 5 eV.", "At 633 nm, depending on the polarisation, the reflectance runs from 42 to 51%, a contrast of 9 points.", "Between 0.5 and 5 eV, a small sphere of it in water absorbs with its most prominent peak at 0.81 eV, where its cross-section for each volume is 4.9 μm² per μm³ and ε is −2.9 + 10i for the polarisation that absorbs most. By 5 eV that cross-section has risen further, to 91. The sphere's plasmon needs ε₁ near −3.5 and a small ε₂.", "From 0.53 eV to 0.64 eV the crystal is hyperbolic: ε₁ is negative for one polarisation and positive for another, and in both larger in size than ε₂. The loss matters least at 0.56 eV, where ε is −22 + 18i along c and 8.1 + 6.3i perpendicular to the bc plane. Its lower end is set by the positive ε₁, and just beyond it ε is 6.4 + 6.8i perpendicular to the bc plane. Its upper end is set by the negative ε₁, and just beyond it ε is −14 + 14i along c."]}, "run_times": {"this_property": ["r²SCAN+rVV10 single point with independent-particle optics (9 atoms, 240 k-points, 60-point k-mesh for the optics, 142 bands, k·p interpolation between the k-points): 34 s on 16 vCPUs (AMD EPYC)."]}}